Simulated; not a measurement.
{"formula": "NbO2", "space_group": "I4_1/a", "property": "the elastic constants, and the bulk, shear and Young's moduli", "method": {"name": "small strains, starting from the crystal as relaxed in SCAN", "program": "VASP 6.6.1", "run_in": "SCAN", "as_run": ["VASP strained the relaxed crystal, in SCAN."], "in_general": "The cell is strained slightly along each independent direction, its atoms are relaxed, and the elastic constants are read from the stresses, in the ground state's own method and magnetic order. The moduli are Hill's means for a dense polycrystal at 0 K. They say how a perfect crystal gives at first, and nothing of when it yields or breaks. Our DFT code, VASP or ABINIT gives the forces and stresses, and our own scripts fit the constants to them. Outside our DFT code they also relax the atoms, and they correct VASP's stress for its cutoff."}, "notes": ["VASP strained the relaxed crystal, in SCAN."], "values": {"bulk_modulus_in_GPa": null, "shear_modulus_in_GPa": null, "Young's_modulus_in_GPa": null}, "structure": {"origin_choice": 2, "cell": {"a": 13.7, "c": 5.994}, "sites": [["Nb", "16f", 0.1134, 0.1239, 0.4738], ["Nb", "16f", 0.1254, 0.3843, 0.22], ["O", "16f", 0.0131, 0.3747, -0.0111], ["O", "16f", 0.0264, 0.3757, 0.503], ["O", "16f", 0.1254, 0.0236, 0.7485], ["O", "16f", 0.1248, 0.0128, 0.2572]], "relaxed_in": "SCAN", "starting_structure": "a measured one from the Crystallography Open Database"}, "notes_on_the_results": {"notes": ["Stiffness: no result. A strained cell's calculation didn't finish."]}, "run_times": {"this_calculation": ["The learned potential PET-OMat, finite-difference Hessian to precondition DFT's relaxation, 4 runs (48 atoms): 16 to 24 s each on 4 vCPUs (AMD EPYC), summing to 80 s.", "VASP, SCAN relaxation in a fixed cell for the elastic constants, 3 runs (48 atoms, 160 k-points): from 2.7 h (11 steps) to 7.3 h (18 steps) on 32 vCPUs, summing to 14 h.", "VASP, SCAN relaxation in a fixed cell for the elastic constants, unfinished (48 atoms, 160 k-points): 10 h on 32 vCPUs (AMD EPYC).", "Together these used 776 vCPU-hours."]}}